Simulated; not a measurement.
{"formula": "Ca2CuZn3Ga4", "space_group": "P-4m2", "property": "electric field gradients and quadrupole couplings", "method": {"name": "r²SCAN", "program": "dft", "known_error": "In our tests on 74 crystals, 83 quadrupole couplings of various elements lay typically 10% from the measured ones, and within 25% four times in five, though small ones can be far off."}, "notes": ["The gradients are for atoms at rest. Vzz is the tensor's principal value of largest size. A coupling is the size of eQVzz/h, for the isotope's tabulated quadrupole moment Q (Stone, IAEA, INDC(NDS)-0833, 2021). A site's number counts its element's sites in the structure's order."], "caution": "Some of these results are doubtful; see the notes after them.", "values": {"sites": {"Ca": {"Vzz_1e21_V_per_m2": 0.99, "asymmetry": 0.33, "isotope": "43Ca", "quadrupole_coupling_size_MHz": 0.977, "highest_NQR_line_MHz": 0.207}, "Cu": {"Vzz_1e21_V_per_m2": -0.29, "asymmetry": 0.0, "Vzz_axis": "along c", "isotope": "63Cu", "quadrupole_coupling_size_MHz": 1.53, "highest_NQR_line_MHz": 0.764}, "Zn1": {"Vzz_1e21_V_per_m2": -0.68, "asymmetry": 0.0, "isotope": "67Zn", "quadrupole_coupling_size_MHz": 2.0, "highest_NQR_line_MHz": 0.599}, "Zn2": {"Vzz_1e21_V_per_m2": -1.32, "asymmetry": 0.12, "isotope": "67Zn", "quadrupole_coupling_size_MHz": 3.89, "highest_NQR_line_MHz": 1.16}, "Ga1": {"Vzz_1e21_V_per_m2": -4.59, "asymmetry": 0.0, "isotope": "69Ga", "quadrupole_coupling_size_MHz": 19.0, "highest_NQR_line_MHz": 9.49}, "Ga2": {"Vzz_1e21_V_per_m2": -4.4, "asymmetry": 0.0, "isotope": "69Ga", "quadrupole_coupling_size_MHz": 18.2, "highest_NQR_line_MHz": 9.1}, "Ga3": {"Vzz_1e21_V_per_m2": null}}}, "structure": {"cell": {"a": 4.163, "c": 10.674}, "sites": [["Ca", "2g", 0, 0.5, 0.243], ["Cu", "1a", 0, 0, 0], ["Zn", "1b", 0.5, 0.5, 0], ["Zn", "2g", 0, 0.5, 0.6409], ["Ga", "1c", 0.5, 0.5, 0.5], ["Ga", "1d", 0, 0, 0.5], ["Ga", "2g", 0, 0.5, 0.8728]], "relaxed_in": "r²SCAN", "starting_structure": "a calculated one from the Alexandria database"}, "ground_state": {"method": "r²SCAN", "program": "dft", "energy_above_hull_meV_per_atom": 44, "magnetic_order": "none"}, "notes_on_the_results": {"notes": ["In 10²¹ V/m², Vzz comes out as −0.19 (asymmetry 0.33) at Ga3. That isn't given as a value, since it changes much with the k-points.", "At Cu, a coarser mesh of k-points changes the gradient by 16%.", "By Löwdin's projections, Cu's d orbitals hold 9.72 electrons, and dxy + dx²−y² − (dxz + dyz)/2 − dz² is +0.01, with z along the axis of Vzz. These counts move charge from anions to cations, so they compare only between sites with like neighbours, and to about 0.03 electron. A positive imbalance makes Vzz more positive, but uneven p orbitals, which aren't counted, often outweigh it.", "At Ca, Zn1, Zn2, Ga1 and Ga2, a coarser mesh of k-points may change the gradient by up to a quarter, or by 0.04 × 10²¹ V/m² where it is small."]}, "run_times": {"this_property": ["r²SCAN single point with electric field gradients (10 atoms, 2,250 k-points): 42 s on 16 vCPUs (AMD EPYC).", "r²SCAN single point with electric field gradients (10 atoms, 968 k-points): 56 s on 4 vCPUs (AMD EPYC).", "r²SCAN single point (10 atoms, 486 k-points): 50 s on 4 vCPUs (AMD EPYC).", "Together these used 18 vCPU-minutes."]}}